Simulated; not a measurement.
{"material": "amorphous Hf₀.₇Al₀.₃O₁.₈₅ on monolayer WSe₂", "family": "amorphous insulators on monolayer channels", "design": {"channel": "WSe2", "host": "Hf", "guest": "Al", "share": 0.3, "nitrogen": 0}, "what": "one cell of amorphous Hf₀.₇Al₀.₃O₁.₈₅", "formula": "Al12Hf28O74", "method": "Quenched from the melt with the learned potential PET-MAD, which also gave the vibrations, and relaxed with its cell in r²SCAN (our DFT code). The gap with vibrations is from one snapshot, so its difference from the gap at rest is noisy. A gap is at Γ. It passes over one filled level for every 20 anions, and up to as many empty ones that are spread over fewer than ten atoms. The optical permittivity is from r²SCAN in VASP.", "check_against_measurements": {"summary": "This method failed its check, against 20 barriers for holes by photoemission on MoS₂ and WS₂ of one or more layers. A change of insulator was 1.31 eV off (root mean square), where 0.5 was allowed and predicting no change gives 1.28. The values were 1.0 eV off, and the worst, one each of TiO₂ and ZnO, 2.5 eV. Three changes of channel on silica were 0.95 eV off, against 0.57. Six conduction edges by internal photoemission were from 0.4 eV too low to 1.4 eV too high. These figures are from before hydrogen was tethered to the anions in the melt. The channel's gap, which the barrier for electrons subtracts, is unchecked, as are the density, the permittivity and the bonds.", "properties": {}}, "caveats": ["By our own rule, a cell is partly crystallised if its cations' strongest Bragg peak is over half a perfect crystal's. Glassy ones have 0.15 to 0.4 of it, and some lie between.", "The hybrid's gaps of these glasses can miss those of real films by about 2 eV either way. Silica's is 9.9 eV against a measured 8.9 (Afanas'ev and Stesmans, 2000)."], "quench_ps": 13.8, "partly_crystallised": false, "density_g_cm3": 7.593, "optical_permittivity_zz": 3.783, "gap_ev": {"r2scan": 4.61, "hse06": 5.711, "dielectric_dependent_pbe0": 6.606, "dielectric_dependent_pbe0_with_vibrations": 6.78}, "cations": {"Al": {"anions_around": 4.833, "median_bond_angstrom": 1.833}, "Hf": {"anions_around": 6.25, "median_bond_angstrom": 2.104}}, "largest_force_left_ev_angstrom": 0.024, "structure_from_learned_potential": {"lattice_angstrom": [[11.251, 0.0, 0.0], [0.0, 11.251, 0.0], [0.0, 0.0, 11.251]], "sites_fractional": [["O", 0.8889, 0.7325, 0.7417], ["O", 0.8011, 0.6511, 0.2578], ["O", 0.5413, 0.6886, 0.4479], ["O", 0.7745, 0.724, 0.9591], ["Hf", 0.4256, 0.987, 0.5782], ["Hf", 0.7316, 0.3502, 0.7419], ["Al", 0.8, 0.8886, 0.9655], ["Hf", 0.4096, 0.3771, 0.8143], ["O", 0.816, 0.0458, 0.0176], ["O", 0.4403, 0.5731, 0.6432], ["O", 0.176, 0.6656, 0.0597], ["Hf", 0.1708, 0.7864, 0.1897], ["O", 0.034, 0.1973, 0.1747], ["O", 0.922, 0.6191, 0.4786], ["O", 0.5617, 0.7908, 0.2532], ["Hf", 0.8457, 0.1165, 0.8579], ["Al", 0.934, 0.6927, 0.9003], ["O", 0.0835, 0.1962, 0.6086], ["O", 0.1377, 0.7607, 0.6189], ["Al", 0.0396, 0.5386, 0.138], ["O", 0.5576, 0.4491, 0.9018], ["Hf", 0.2083, 0.1311, 0.2238], ["O", 0.5596, 0.9471, 0.4651], ["Hf", 0.5286, 0.0915, 0.8444], ["O", 0.1205, 0.4417, 0.016], ["O", 0.0962, 0.833, 0.35], ["Hf", 0.4633, 0.9235, 0.1434], ["O", 0.9789, 0.4518, 0.6439], ["O", 0.9593, 0.8443, 0.9566], ["O", 0.755, 0.1645, 0.2139], ["O", 0.7079, 0.7815, 0.561], ["O", 0.3424, 0.7766, 0.2285], ["O", 0.4254, 0.9493, 0.7635], ["Hf", 0.8525, 0.4425, 0.4981], ["O", 0.3231, 0.8391, 0.5217], ["O", 0.0279, 0.0896, 0.9284], ["O", 0.0268, 0.6728, 0.2297], ["O", 0.5929, 0.0205, 0.2382], ["O", 0.1543, 0.0708, 0.394], ["Hf", 0.6816, 0.7161, 0.1398], ["Hf", 0.072, 0.2641, 0.9947], ["Hf", 0.6954, 0.0652, 0.3792], ["O", 0.882, 0.2453, 0.7396], ["Hf", 0.8988, 0.1717, 0.5636], ["O", 0.3026, 0.716, 0.8014], ["O", 0.353, 0.4612, 0.9892], ["O", 0.9567, 0.0299, 0.7107], ["O", 0.5325, 0.3117, 0.1648], ["Hf", 0.3013, 0.6677, 0.5951], ["O", 0.7641, 0.2951, 0.5675], ["Hf", 0.2725, 0.4325, 0.3694], ["Hf", 0.1188, 0.0891, 0.7589], ["Hf", 0.6552, 0.6026, 0.8921], ["O", 0.334, 0.3028, 0.6586], ["O", 0.1546, 0.456, 0.2337], ["O", 0.2486, 0.4604, 0.7886], ["O", 0.532, 0.1146, 0.6561], ["Hf", 0.0115, 0.6348, 0.646], ["Al", 0.4795, 0.2742, 0.3038], ["O", 0.0647, 0.6278, 0.8247], ["Hf", 0.4453, 0.647, 0.2996], ["Hf", 0.5198, 0.4644, 0.0879], ["O", 0.8973, 0.296, 0.9719], ["Al", 0.077, 0.9455, 0.9752], ["O", 0.8721, 0.1177, 0.3912], ["O", 0.1863, 0.9427, 0.859], ["O", 0.9588, 0.312, 0.4391], ["Hf", 0.1405, 0.9001, 0.506], ["O", 0.7053, 0.8833, 0.0941], ["O", 0.1971, 0.3251, 0.4839], ["O", 0.5514, 0.6553, 0.0303], ["Hf", 0.4845, 0.2645, 0.5595], ["Al", 0.6889, 0.055, 0.1143], ["O", 0.2333, 0.2507, 0.0798], ["O", 0.4162, 0.2152, 0.8765], ["Al", 0.2547, 0.4098, 0.1092], ["O", 0.3166, 0.2614, 0.2888], ["O", 0.7917, 0.4819, 0.8527], ["O", 0.957, 0.8614, 0.5245], ["O", 0.367, 0.134, 0.4949], ["Hf", 0.2194, 0.5926, 0.9042], ["Al", 0.6336, 0.8169, 0.4148], ["Hf", 0.9207, 0.756, 0.3618], ["Al", 0.7633, 0.4989, 0.2272], ["Al", 0.2107, 0.1644, 0.5076], ["Hf", 0.1517, 0.3731, 0.6597], ["O", 0.5603, 0.0429, 0.0143], ["O", 0.5555, 0.3547, 0.6967], ["O", 0.9407, 0.5802, 0.0133], ["O", 0.7682, 0.0397, 0.5679], ["Al", 0.8545, 0.446, 0.0018], ["O", 0.5943, 0.5573, 0.2366], ["O", 0.717, 0.4932, 0.0724], ["Hf", 0.6041, 0.6319, 0.6085], ["O", 0.6819, 0.1961, 0.8412], ["O", 0.7727, 0.8702, 0.3525], ["O", 0.2206, 0.0251, 0.6205], ["O", 0.1309, 0.9452, 0.1194], ["O", 0.603, 0.7029, 0.7661], ["Al", 0.3282, 0.8636, 0.8557], ["O", 0.5781, 0.2, 0.4063], ["O", 0.7648, 0.949, 0.8187], ["O", 0.1732, 0.5429, 0.5888], ["O", 0.3436, 0.0269, 0.2074], ["Hf", 0.8952, 0.2575, 0.2718], ["O", 0.3728, 0.4966, 0.2074], ["O", 0.7684, 0.4024, 0.3454], ["Hf", 0.8233, 0.8873, 0.6494], ["O", 0.7276, 0.5084, 0.6202], ["O", 0.3144, 0.6041, 0.418], ["O", 0.4467, 0.384, 0.4211], ["O", 0.1362, 0.2578, 0.8207], ["O", 0.3828, 0.8694, 0.9983], ["O", 0.9108, 0.4313, 0.1724]]}, "structure_after_r2scan": {"lattice_angstrom": [[11.268, -0.013, 0.005], [-0.013, 11.126, -0.024], [0.005, -0.024, 11.349]], "sites_fractional": [["O", 0.8887, 0.7329, 0.7412], ["O", 0.8008, 0.6499, 0.2611], ["O", 0.5444, 0.6848, 0.4472], ["O", 0.7734, 0.7254, 0.9582], ["Hf", 0.4264, 0.9881, 0.579], ["Hf", 0.7338, 0.3521, 0.7391], ["Al", 0.8001, 0.8903, 0.9661], ["Hf", 0.4097, 0.3769, 0.8144], ["O", 0.8126, 0.0503, 0.0146], ["O", 0.4403, 0.575, 0.6428], ["O", 0.1724, 0.6655, 0.0603], ["Hf", 0.1709, 0.7872, 0.1902], ["O", 0.0329, 0.196, 0.1743], ["O", 0.9248, 0.6207, 0.4785], ["O", 0.5623, 0.7902, 0.254], ["Hf", 0.8456, 0.1186, 0.8572], ["Al", 0.932, 0.6926, 0.8984], ["O", 0.0839, 0.1955, 0.6092], ["O", 0.1376, 0.7621, 0.6196], ["Al", 0.0389, 0.5409, 0.1349], ["O", 0.5552, 0.4501, 0.9038], ["Hf", 0.206, 0.1303, 0.2245], ["O", 0.5587, 0.9468, 0.4647], ["Hf", 0.532, 0.0897, 0.8434], ["O", 0.12, 0.442, 0.0158], ["O", 0.0996, 0.8313, 0.3516], ["Hf", 0.4603, 0.9213, 0.1434], ["O", 0.9781, 0.4513, 0.6423], ["O", 0.9587, 0.8454, 0.9547], ["O", 0.7562, 0.162, 0.2145], ["O", 0.7078, 0.7822, 0.5613], ["O", 0.3425, 0.7729, 0.2276], ["O", 0.4264, 0.9485, 0.7638], ["Hf", 0.855, 0.4433, 0.4958], ["O", 0.3242, 0.839, 0.5218], ["O", 0.0279, 0.089, 0.9276], ["O", 0.0247, 0.6748, 0.2285], ["O", 0.589, 0.0221, 0.2359], ["O", 0.1549, 0.0722, 0.3947], ["Hf", 0.6839, 0.7166, 0.1428], ["Hf", 0.0719, 0.2632, 0.9954], ["Hf", 0.6944, 0.064, 0.3769], ["O", 0.8824, 0.2464, 0.7381], ["Hf", 0.8991, 0.1709, 0.5632], ["O", 0.3018, 0.7156, 0.8017], ["O", 0.3519, 0.4613, 0.99], ["O", 0.9562, 0.029, 0.7109], ["O", 0.5322, 0.3084, 0.166], ["Hf", 0.3011, 0.6679, 0.5948], ["O", 0.766, 0.2959, 0.5661], ["Hf", 0.2705, 0.431, 0.3683], ["Hf", 0.1184, 0.0882, 0.7589], ["Hf", 0.6518, 0.6051, 0.8939], ["O", 0.3345, 0.3027, 0.659], ["O", 0.1541, 0.4574, 0.2322], ["O", 0.2484, 0.4603, 0.79], ["O", 0.5325, 0.1166, 0.656], ["Hf", 0.012, 0.6354, 0.647], ["Al", 0.4793, 0.2726, 0.305], ["O", 0.0636, 0.6278, 0.8245], ["Hf", 0.4465, 0.6448, 0.3009], ["Hf", 0.5192, 0.4616, 0.0884], ["O", 0.8981, 0.2964, 0.9691], ["Al", 0.0779, 0.945, 0.9746], ["O", 0.8706, 0.1173, 0.3916], ["O", 0.1873, 0.9428, 0.8597], ["O", 0.9613, 0.3122, 0.4377], ["Hf", 0.1411, 0.9006, 0.506], ["O", 0.7151, 0.8847, 0.1005], ["O", 0.1982, 0.3254, 0.4857], ["O", 0.5526, 0.6566, 0.0348], ["Hf", 0.4852, 0.2674, 0.5597], ["Al", 0.6878, 0.0543, 0.1143], ["O", 0.2322, 0.2503, 0.0814], ["O", 0.4186, 0.2135, 0.8752], ["Al", 0.2537, 0.4113, 0.1089], ["O", 0.3167, 0.2599, 0.2895], ["O", 0.7892, 0.4839, 0.8535], ["O", 0.9577, 0.8645, 0.5239], ["O", 0.3683, 0.1344, 0.4944], ["Hf", 0.2174, 0.593, 0.9043], ["Al", 0.6337, 0.8155, 0.4165], ["Hf", 0.9217, 0.7574, 0.3624], ["Al", 0.7619, 0.4967, 0.227], ["Al", 0.2122, 0.1642, 0.5091], ["Hf", 0.152, 0.3729, 0.6608], ["O", 0.5616, 0.0371, 0.0118], ["O", 0.5563, 0.3587, 0.6964], ["O", 0.9397, 0.5813, 0.0119], ["O", 0.7682, 0.0401, 0.5685], ["Al", 0.8534, 0.4465, 0.0013], ["O", 0.5955, 0.5539, 0.2369], ["O", 0.7165, 0.4917, 0.0731], ["Hf", 0.6051, 0.6321, 0.6089], ["O", 0.6823, 0.1984, 0.8388], ["O", 0.7711, 0.8707, 0.3541], ["O", 0.2222, 0.0267, 0.6205], ["O", 0.1282, 0.9457, 0.119], ["O", 0.6034, 0.7029, 0.766], ["Al", 0.3288, 0.864, 0.8559], ["O", 0.5784, 0.2008, 0.4073], ["O", 0.7635, 0.9487, 0.8186], ["O", 0.1729, 0.5429, 0.5916], ["O", 0.3389, 0.0231, 0.2059], ["Hf", 0.896, 0.2566, 0.2728], ["O", 0.3728, 0.4955, 0.2065], ["O", 0.771, 0.4003, 0.3445], ["Hf", 0.8235, 0.8885, 0.6502], ["O", 0.7299, 0.5103, 0.6177], ["O", 0.3147, 0.6028, 0.4188], ["O", 0.4458, 0.3853, 0.4195], ["O", 0.1359, 0.2574, 0.8215], ["O", 0.38, 0.8674, 0.9985], ["O", 0.91, 0.4309, 0.1701]]}, "run_times": ["r²SCAN and HSE06 on the channel in our DFT code, 2 runs (3 to 12 atoms): 24 to 45 s each on 16 vCPUs (AMD EPYC, Intel Xeon).", "melt, quench and vibrations of the glass with PET-MAD, 6 runs (114 atoms): 2,317 to 2,909 s each on 4 vCPUs (AMD EPYC).", "r²SCAN relaxation of the glass in our DFT code, 6 runs (114 atoms): 196 to 564 s each on 16 vCPUs (AMD EPYC, Intel Xeon).", "levels of the glass in our DFT code, once with HSE06 and twice with dielectric-dependent PBE0, 6 runs (114 atoms): 466 to 752 s each on 16 vCPUs (AMD EPYC).", "melt and quench of the film with PET-MAD, 16 runs (143 atoms): 2,256 to 2,747 s each on 4 vCPUs (AMD EPYC).", "relaxation of the sheet on the film with PET-MAD and D3, 16 runs (179 atoms): 626 to 831 s each on 4 vCPUs (AMD EPYC).", "r²SCAN+rVV10 relaxation of the stack in our DFT code, 16 runs (179 atoms): 113 to 204 s each on 16 vCPUs (AMD EPYC, Intel Xeon)."]}